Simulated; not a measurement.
{"formula": "CuGaSe2", "space_group": "I-42d", "property": "point defect", "of": {"defect": "Cu vacancy"}, "method": {"name": "HSE06 supercell at one k-point, with the atoms relaxed from where r²SCAN left them after a search in PBEsol, and corrected for its size, with r²SCAN's changes of energy in a larger supercell of 128 atoms", "program": "VASP 6.6.1, with our DFT code for the band gap and the permittivities, and pydefect 0.10.1 for the correction", "known_error": "This sort of defect wasn't checked systematically, but donors' levels deeper than 0.1 eV were 0.3 eV from measured ones on average, and anion vacancies' 0.5 eV; those tests had no larger supercell and no relaxation in the hybrid."}, "notes": ["Charges from +1 to −1 were calculated, in a supercell of 48 atoms whose images lie 10.5 Å apart. There, at one mean-value k-point, away from Γ, VASP relaxed six defect structures with PBEsol, and then, with r²SCAN, the best at each charge that the defect held. A relaxation stops, often at its first step in the second functional, once it is predicted to gain under 4 meV more in the first or 8 meV in the second, and that gain is counted. One that runs out of steps may have up to 50 meV left. The size correction (after Kumagai and Oba) uses a static permittivity of 11.7 to 12.5 by axis.", "A shallow level's depth isn't the hybrid's own, since the model takes its mass and permittivity from the study in r²SCAN.", "The remaining notes are on the crystal's structure and ground state.", "r²SCAN puts Cu's and Ag's filled d levels too high, so such a compound's gap is typically 0.6 to 1.1 eV too narrow, and can close."], "caution": "Some of these results are doubtful; see the notes after them.", "values": {"host_band_gap_eV": 1.42, "stable_charges": [0, -1], "transition_levels": [{"charges": "0/-1", "above_valence_band_eV": 0.05, "below_conduction_band_eV": 1.37, "kind": "shallow acceptor"}]}, "structure": {"cell": {"a": 5.608, "c": 11.099}, "sites": [["Cu", "4a", 0, 0, 0], ["Ga", "4b", 0, 0, 0.5], ["Se", "8d", 0.2464, 0.25, 0.125]], "relaxed_in": "r²SCAN", "starting_structure": "a measured one from the Crystallography Open Database"}, "ground_state": {"method": "r²SCAN", "program": "our DFT code", "energy_above_hull_meV_per_atom": 0, "magnetic_order": "none"}, "notes_on_the_results": {"notes": ["VASP then relaxed the perfect cell and two of the defect's structures in HSE06, on the same lattice. The perfect cell's atoms moved by up to 0.03 Å, which gained 0.07 eV, and the defect's structures were given the same moves beforehand. The valence-band top is the perfect cell's highest level, moved by r²SCAN's step from its k-point to the true top. The gap of 1.42 eV is HSE06's by our DFT code on r²SCAN's structure, plus the 0.07 eV by which relaxing widened it at the cell's k-point.", "With r²SCAN, VASP also relaxed the states that are stable or nearly so in a larger supercell, of 128 atoms whose images lie 15.8 Å apart, and corrected them likewise. That changed their energies by +0.02 eV at −1. HSE06 wasn't run in that cell, and its energies at those charges are given the same changes.", "As the Fermi level rises through the gap, the defect's charge goes from 0 to −1. (0/−1) is shallow: no deeper state of its hole was found, and a hydrogen-like model with a calculated band mass of 0.51 free-electron masses binds it by roughly 0.048 eV. No positive state was found to be stable in the gap.", "Counting from the valence-band top, the study from r²SCAN's energies, in HSE06's gap of 1.35 eV on r²SCAN's structure, has (0/−1) shallow, about 0.048 eV from the valence-band top by a hydrogen-like model.", "At a charge of −1, its 4 nearest Se (at first 2.42 Å away) move about 0.1 Å inwards.", "In HSE06 some of the charge is in a band at a charge of 0, so that state is left out.", "The defect's own relaxation in HSE06 gained 0.00 eV at −1.", "These further numbers aren't settled. A state at a charge of 0 isn't counted, since some of the charge is in a band. If it is counted, then by HSE06's own states, at 0 and −1, (0/−1) lies 0.08 eV above the valence-band top. The energy of so spread a hole depends on the cell. At its one k-point, the perfect crystal's highest filled level lies 0.20 eV below the valence-band top, and the hole gains up to 0.12 eV by exchange with itself."]}, "run_times": {"this_property": ["Our DFT code, r²SCAN single point (8 atoms, 75 k-points): 12 s on 4 vCPUs (Intel Xeon).", "Our DFT code, HSE06 single point with band energies (8 atoms, 5×5×5 k-mesh, bands at 1 k-point): 2.5 min on 16 vCPUs (Intel Xeon).", "Our DFT code, r²SCAN single point with band energies (8 atoms, 5×5×5 k-mesh, bands at 4 k-points): 17 s on 4 vCPUs (Intel Xeon).", "Our DFT code, r²SCAN DFPT Γ-point phonons, permittivity and Born charges with their ground state (8 atoms, 245 k-points, 245-point k-mesh for the density and further k-points of its own for the field's response): 2.4 min on 16 vCPUs (Intel Xeon).", "pydefect, finite-size charge corrections, 7 runs: 1 to 3 s each on 4 vCPUs (AMD EPYC), summing to 14 s.", "Its runs, timed or not, include those on the perfect crystal, and the semilocal search for the defect's structures."]}}